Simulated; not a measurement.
{"series": "Permittivity and gap: perovskite BaZrO₃, as a (001) film under biaxial strain", "what_changes": "the strain", "about": "These values are gathered from the members' own records, and the series may have further members that aren't given here. A pair of members is compared in the methods that have both. The methods disagree on it if two put it in opposite orders, each by more than any stated margin, and it's otherwise too close to tell if one is within that margin. Signs are counted likewise. A percentage is null where the mean size is within the margin. Agreement between methods doesn't show that they're right.", "quantities": [{"quantity": "1000 over the static permittivity normal to the film", "methods_and_checks": ["DFT in VASP at 0 K, in small ordered cells, from structures that the learned potential PET-MAD proposed. Each functional has its own relaxations. A ferroelectric cell's permittivity is that of one frozen domain. So a dopant or strain that makes it more polar can lower it here, and yet raise it at room temperature, by bringing the Curie point nearer. No such permittivity has a check against measurements. Of the checks against measurements that bear on such cells, r²SCAN+rVV10 passed 2 and missed 1, as the members' records say."], "agreement": {"margin": 0.4, "all methods": {"on_each_pair's_order": {"agree": 21, "disagree": 0}}}}, {"quantity": "1000 over the mean static permittivity", "methods_and_checks": ["DFT in VASP at 0 K, in small ordered cells, from structures that the learned potential PET-MAD proposed. Each functional has its own relaxations. A ferroelectric cell's permittivity is that of one frozen domain. So a dopant or strain that makes it more polar can lower it here, and yet raise it at room temperature, by bringing the Curie point nearer. No such permittivity has a check against measurements. Of the checks against measurements that bear on such cells, r²SCAN+rVV10 passed 2 and missed 1, as the members' records say."]}, {"quantity": "the permittivity between fields of ±1 MV/cm normal to the film", "methods_and_checks": ["DFT in VASP at 0 K, in small ordered cells, from structures that the learned potential PET-MAD proposed. Each functional has its own relaxations. For such cells it has no check against measurements."], "agreement": {"margin": 1.9, "all methods": {"on_each_pair's_order": {"agree": 20, "disagree": 0, "too_close_to_tell": 1}}}}, {"quantity": "the gap, in eV", "methods_and_checks": ["DFT in VASP at 0 K, in small ordered cells, from structures that the learned potential PET-MAD proposed. Each functional has its own relaxations, but for the hybrids and any G₀W₀, which are on the r²SCAN+rVV10 structures. Of the checks against measurements that bear on such cells, HSE06 passed 1 and missed none, as the members' records say."], "agreement": {"margin": 0.02, "all methods": {"on_each_pair's_order": {"agree": 18, "disagree": 0, "too_close_to_tell": 3}}}}]}